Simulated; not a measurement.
{"formula": "BiP5", "space_group": "P2_1/m", "property": "optical response and colour of a metal", "method": {"name": "r²SCAN", "program": "dft", "known_error": "In our tests on 21 metals, its reflectance near 633 nm missed the measured one by 4 percentage points in the median, but by 19 to 28 in copper, TiN and AuAl₂, and in an earlier test by 38 in VN."}, "notes": ["The spectrum is that of independent particles, without local fields or spin–orbit coupling. The free electrons' damping isn't calculated, but taken as 0.1 eV. The transitions between bands are smeared by 0.1 eV, and their lifetimes, which would smooth peaks and dips, are left out.", "A reflectance is a flat surface's at normal incidence, and the colour is that of its mirror reflection in daylight. They and ε are means over polarisations. The film is free-standing and has that mean ε, and the sunlight is AM1.5G. The sphere is far smaller than the wavelength, and a value for a range is a mean over photon energy."], "caution": "Some of these results are doubtful; see the notes after them.", "values": {"unscreened_plasma_energy_of_free_electrons_eV": null, "polarisation_of_plasmon_and_onset": "none, as they are those of the mean ε", "lowest_plasmon_eV": null, "interband_onset_eV": null, "reflectance_percent": {"450 nm": 48, "550 nm": 51, "633 nm": 51, "650 nm": 51}, "permittivity_at_633_nm": {"ε1": 19, "ε2": 21}, "interband_ε2": {"0.5 eV": 4.0, "0.75 eV": 4.9, "1 eV": 6.6, "1.25 eV": 9.3, "1.5 eV": 11, "2 eV": 21, "3 eV": 20, "5 eV": 11}, "colour_CIELAB": {"L*": 76, "a*": 1, "b*": 2, "C*": 2}, "sunlight_absorbed_by_an_opaque_piece_percent": 53, "daylight_through_a_10_nm_film_percent": 20, "width_of_hyperbolic_range_eV": 0.0, "absorption_of_a_small_sphere_in_water_um2_per_um3": {"400 to 700 nm": 8.6, "700 to 1350 nm": 1.5}, "mean_interband_ε2_from_800_to_2500_nm": 7.2}, "structure": {"cell": {"a": 5.068, "b": 9.592, "c": 5.591, "beta": 101.73}, "sites": [["Bi", "2e", 0.0215, 0.25, 0.4153], ["P", "2e", 0.3221, 0.25, 0.8982], ["P", "4f", 0.2961, 0.5193, 0.4002], ["P", "4f", 0.37, 0.585, 0.0455]], "relaxed_in": "r²SCAN", "starting_structure": "a calculated one from the Open Quantum Materials Database"}, "ground_state": {"method": "r²SCAN", "program": "dft", "energy_above_hull_meV_per_atom": 55, "magnetic_order": "none"}, "notes_on_the_results": {"notes": ["In this method it is a semimetal, whose few free carriers depend on how the Fermi level is smeared. Their plasma energy comes out about 0.6 eV (0.8 at 37° from a, 0.6 along b and 0.4 at 49° from c), which is too rough to count as a value, and the plasmon gets none either.", "Up to 8 eV, the mean ε₂ of the transitions between bands has a local peak of 21 at 2.1 eV. It is already over 1 at 0.3 eV, the lowest energy that is looked at, so no onset is given.", "At 633 nm, depending on the polarisation, the reflectance runs from 45 to 55%, a contrast of 9 points by the unrounded values.", "The absorption of a small sphere of it in water has no strong, clear peak between 0.5 and 5 eV, but rises to 47 μm² per μm³ by 5 eV. The sphere's plasmon needs ε₁ near −3.5 and a small ε₂.", "From 3.40 eV to 4.93 eV, ε₁ is negative for one polarisation and positive for another, and that is the widest of several such stretches. But to count as hyperbolic it has to be larger in size than ε₂ in both, and no such range is 0.05 eV wide. Within that stretch it comes nearest at 3.70 eV, where ε is −2.0 + 13i perpendicular to the bc plane and 2.6 + 17i along b.", "The remaining notes are on the crystal's structure and ground state.", "The ground state's bands, in r²SCAN, touch or overlap only slightly, and that functional can close a real gap.", "Spin–orbit coupling takes the ground state's density of states at the Fermi level from 0.03 to 0.08 per eV per atom. The coupling's change in the states at the Fermi level is only rough, above all near a band's edge, since its tetrahedra aren't corrected for the bands' curvature."]}, "run_times": {"this_property": ["r²SCAN single point with independent-particle optics (12 atoms, 240 k-points, 76 empty bands): 5.5 min on 16 vCPUs (AMD EPYC)."]}}